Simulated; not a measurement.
{"formula": "Na3CrCl6", "space_group": "P-31c", "property": "effective masses", "method": {"name": "r²SCAN+U without spin–orbit coupling or phonons, as the bare bands' conductivity masses, averaged over each edge's carriers at 300 K", "program": "The DFT code and BoltzTraP2 26.3.1"}, "notes": ["A carrier's mass is the harmonic mean over directions.", "The distance to the next band is the least at one k-point, among the states within 0.1 eV of the edge.", "A density-of-states mass is that of one band with both spins which would hold as many carriers.", "The moments are held in their order, which a real crystal may have lost at 300 K. Another order, even of nearly the same energy, can halve or double a heavy mass.", "These masses can depend strongly on the U, and with the same U two codes differed by a quarter in one of our tests. Real carriers in such a crystal may hop as small polarons, which are left out.", "Coordinates of k are in the reciprocal axes of the conventional cell.", "The remaining notes are on the crystal's structure and ground state.", "In our tests on five chlorides and bromides, the gap in r²SCAN with a U was up to 1.5 eV too narrow.", "r²SCAN+U can choose the wrong magnetic order, or give one to a crystal that really has none."], "caution": "Some of these results are doubtful; see the notes after them.", "structure": {"cell": {"a": 6.801, "c": 12.055}, "sites": [["Na", "2a", 0, 0, 0.25], ["Na", "4f", "1/3", "2/3", 0.5408], ["Cr", "2c", "1/3", "2/3", 0.25], ["Cl", "12i", 0.0562, 0.379, 0.1344]], "relaxed_in": "r²SCAN+U (U = 1 eV on Cr)", "starting_structure": "a calculated one from the Materials Project"}, "values": {"electron_mass_mₑ": 8.5, "electron_masses_by_direction_mₑ": {"in the ab plane": 14, "along c": 4.8}, "electron_density_of_states_mass_mₑ": 7.4, "effective_density_of_conduction_states_at_300_K_per_cm3": 5.1e+20, "conduction_bottom_at": "near k = (0.67, −0.33, 0.33)", "distance_to_the_next_conduction_band_of_its_spin_eV": 0.0, "distance_to_the_conduction_bottom_of_the_other_spin_eV": 1.37, "hole_mass_mₑ": 12, "hole_masses_by_direction_mₑ": {"in the ab plane": 11, "along c": 16}, "hole_density_of_states_mass_mₑ": 13, "effective_density_of_valence_states_at_300_K_per_cm3": 1.2e+21, "valence_top_at": "near k = (0.5, 0, 0.25)", "distance_to_the_next_valence_band_of_its_spin_eV": 0.0, "distance_to_the_valence_top_of_the_other_spin_eV": 0.19}, "ground_state": {"method": "r²SCAN+U", "program": "dft", "energy_above_hull_meV_per_atom": 2, "magnetic_order": "ferromagnetic", "kind_of_order_is_decided_in_this_method": false}, "notes_on_the_results": {"notes": ["HSE06 puts the valence top near k = (0.67, −0.33, 0.33), so the holes' masses may differ from these.", "A check of the slopes at some points suggests that the interpolation makes the holes about 11% too heavy.", "The remaining notes are on the crystal's structure and ground state.", "The magnetic order is undecided, since the lowest states are too close to rank with confidence.", "The gap depends on the order: in r²SCAN+U and on the same k-points, another state, with opposed spins and no net moment, has a gap that is 0.05 eV wider."], "on_the_method": {"known_error": "We have no test on magnets or on bands as narrow as its electrons' and holes', whose masses depend strongly on the functional and the U, and whose real carriers often hop as small polarons."}}, "run_times": {"this_property": ["r²SCAN+U single point with band energies, 6 runs (20 atoms, 108 k-points, spin-polarised): from 11 s (bands at 1 k-point) to 74 s (bands at 320 k-points) on 16 vCPUs (AMD EPYC), summing to 4.3 min.", "BoltzTraP2, band interpolation and Boltzmann transport (20 atoms, 28 bands, 168 irreducible k-points): 9 s on 4 vCPUs (Intel Xeon).", "Together these used 69 vCPU-minutes."]}}